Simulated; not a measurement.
{"material": "amorphous Sb₂₄Si₁₃Te₆₃", "family": "selector and phase-change alloys", "design": {"base": "Te", "second": "Sb", "second_percent": 24, "third": "Si", "third_percent": 13, "fourth": null, "fourth_percent": 0}, "nominal_atomic_percent": {"Sb": 24.0, "Si": 13.0, "Te": 63.0}, "method": "One cell of this glass, which learned potentials quenched from the melt and DFT then relaxed. One cell's values scatter about the glass's. The melts were cooled under a load, which was chosen to bring six trial glasses near their measured densities. So fast a quench leaves more disorder than a real glass has, and the composition may really crystallise or unmix. VASP then calculated the cells in r²SCAN+rVV10 at one k-point, without spin. A cell counts as relaxed if no force is over 0.15 eV/Å. A learned potential proposes how the ions follow a strain or a field, and directions in which it slides are pinned. That can leave one cell's modulus a fifth too high. The moduli are Voigt's averages, an upper bound. Neighbours are counted within 0.4 Å of the sum of their covalent radii but not across four-membered rings, and their means are over the atoms. The mean bond length averages each kind of bond's median. The formation energy is from the elements' crystals and molecules, whose runs had their own cutoff and k-meshes, with no correction. The electrons' responses are plain r²SCAN's. The spectrum is of independent electrons on a finer mesh, with the empty bands raised by HSE06's shift. Tauc's line is fitted where α is 100,000 to 400,000 per cm. The index is at 1550 nm, from that spectrum alone. The index leaves out the defects' absorption, below the Tauc gap or under 0.25 eV in r²SCAN. A nearly gapless cell's index can be a fifth from the others'.", "check_against_measurements": {"summary": "Against measurements on chalcogenide films and glasses, this method's mean error, and its root-mean-square error in a change, were: density 3% low and 4% (32 cases, and 1 with no value); Young's modulus 14% low and 20% (32 cases); index 7% high and 11% (18 cases); dielectric constant κ 4% high and 24% (8 cases, and 2 with no value); Tauc gap 22% low and 29% (27 cases). Over amorphous materials of all sorts, they were 1% high and 2% for 50 bond lengths, and 1% high and 13% for 53 coordination numbers. Between like materials the Tauc gap did no better than predicting no change. There were too few cases to judge dielectric constant κ. No formation energy or thermal conductivity was compared.", "properties": {"density": {"bar": "met", "least_change_taken_as_resolved": "10%"}, "Young's modulus": {"bar": "missed, with an error in a change of 20%, against a bar of 13% and 44% for predicting no change", "least_change_taken_as_resolved": "22%"}, "refractive index": {"bar": "missed, with an error in a change of 11%, against a bar of 3.5% and 22% for predicting no change", "least_change_taken_as_resolved": "13%"}, "mean bond length": {"bar": "missed, with an error in a change of 2.7% among films, against a bar of 2% and 22% for predicting no change", "least_change_taken_as_resolved": "4%"}, "mean coordination number": {"bar": "missed, with an error in a change of 13% (15% among films), against a bar of 10% and 69% for predicting no change", "least_change_taken_as_resolved": "17%"}}, "failed": {"Tauc gap, between like materials": "an error in a change of 29%, against a bar of 9% and 24% for predicting no change"}}, "atoms_in_the_cell": {"Sb": 24, "Si": 13, "Te": 63}, "density_g_per_cm3": 5.251, "youngs_modulus_gpa": 19.152, "mean_coordination": 2.58, "mean_bond_length_angstrom": 2.746, "formation_energy_ev_per_atom": 0.005, "static_dielectric_constant": 29.292, "refractive_index": 3.961, "tauc_gap_ev": 0.895, "bulk_modulus_gpa": 15.386, "shear_modulus_gpa": 7.409, "electronic_dielectric_constant": 13.725, "hse06_gap_between_levels_at_gamma_ev": 0.849, "failures": [], "structure_from_the_learned_potential": {"cubic_cell_side_angstrom": 15.193, "positions_angstrom": {"Sb": [[12.011, 7.553, 5.892], [6.07, 1.946, 10.517], [11.229, 0.119, 14.154], [14.563, 0.677, 3.189], [4.848, 2.278, 14.355], [6.755, 0.674, 4.1], [1.009, 7.132, 7.065], [2.601, 6.14, 0.855], [1.604, 3.952, 10.271], [6.732, 13.858, 12.756], [12.219, 0.306, 6.575], [3.053, 2.24, 2.737], [8.334, 2.675, 7.342], [4.919, 9.549, 6.294], [0.812, 2.762, 14.094], [8.52, 7.288, 7.557], [13.651, 1.94, 10.44], [0.419, 8.785, 3.011], [9.935, 14.719, 9.931], [4.688, 9.677, 1.076], [0.593, 2.774, 6.467], [7.482, 1.631, 1.441], [14.414, 11.256, 6.996], [4.577, 5.389, 8.133]], "Si": [[9.579, 5.449, 0.423], [12.606, 4.148, 14.13], [7.161, 11.224, 3.858], [6.076, 6.042, 14.937], [1.808, 10.984, 13.289], [9.194, 5.011, 13.347], [10.752, 9.158, 10.633], [9.472, 6.602, 11.636], [5.986, 11.848, 7.034], [8.485, 13.148, 0.674], [4.178, 11.772, 9.973], [14.407, 10.359, 10.672], [9.336, 5.274, 4.325]], "Te": [[3.157, 4.16, 13.044], [0.089, 7.399, 0.515], [12.147, 10.971, 11.676], [5.96, 8.128, 8.511], [2.804, 0.644, 0.394], [5.284, 4.322, 1.426], [3.028, 5.573, 5.753], [4.33, 0.288, 12.04], [11.99, 6.143, 0.371], [10.453, 7.398, 3.539], [0.645, 8.974, 12.261], [4.028, 13.385, 6.52], [8.711, 8.936, 12.12], [13.374, 13.772, 4.626], [3.342, 2.553, 8.578], [14.589, 4.954, 12.822], [6.673, 11.778, 9.471], [9.347, 1.215, 5.132], [12.41, 13.074, 0.269], [13.483, 2.804, 4.738], [12.197, 10.39, 5.101], [9.76, 15.041, 1.789], [6.82, 5.66, 4.649], [8.805, 11.02, 1.957], [2.214, 11.014, 0.613], [13.17, 2.01, 0.185], [10.71, 4.629, 6.278], [0.401, 13.037, 12.926], [5.782, 3.041, 5.33], [6.078, 13.894, 0.383], [10.661, 2.046, 8.961], [13.124, 10.067, 2.527], [12.455, 14.712, 11.475], [10.844, 3.314, 12.511], [4.825, 11.894, 3.402], [1.848, 0.323, 4.473], [14.634, 4.786, 8.206], [6.967, 0.341, 8.394], [15.072, 13.598, 0.562], [4.515, 7.743, 13.97], [4.207, 11.351, 12.476], [0.417, 12.393, 9.92], [7.36, 8.881, 4.825], [8.062, 12.571, 5.793], [9.483, 12.622, 13.639], [0.856, 1.123, 11.694], [2.745, 6.617, 9.87], [6.736, 4.627, 12.926], [9.609, 3.625, 2.295], [1.37, 10.203, 5.581], [14.504, 6.635, 4.654], [8.212, 5.463, 9.744], [3.678, 7.825, 2.954], [13.933, 8.92, 8.631], [11.852, 6.888, 10.862], [7.983, 7.356, 0.771], [2.993, 10.002, 8.728], [3.44, 14.097, 9.157], [8.18, 1.036, 12.408], [9.95, 9.676, 8.281], [11.383, 13.176, 7.929], [14.759, 0.554, 8.091], [0.999, 4.108, 2.229]]}}, "structure_relaxed_by_dft": {"cubic_cell_side_angstrom": 15.3, "positions_angstrom": {"Sb": [[12.068, 7.582, 5.888], [6.215, 1.942, 10.602], [11.295, 0.141, 14.242], [14.717, 0.631, 3.276], [4.87, 2.382, 14.381], [6.721, 0.88, 4.041], [1.005, 7.311, 7.015], [2.561, 6.115, 0.861], [1.417, 4.103, 10.267], [6.723, 13.957, 12.896], [12.35, 0.328, 6.624], [3.179, 2.263, 2.812], [8.366, 2.67, 7.303], [5.022, 9.549, 6.556], [0.745, 2.676, 14.196], [8.674, 7.388, 7.66], [13.661, 1.888, 10.531], [0.439, 8.89, 2.99], [9.97, 14.733, 9.883], [4.701, 9.712, 1.139], [0.575, 2.879, 6.536], [7.554, 1.707, 1.354], [14.592, 11.331, 7.199], [4.506, 5.242, 8.036]], "Si": [[9.55, 5.497, 0.329], [12.552, 4.128, 14.204], [7.238, 11.268, 3.937], [6.062, 6.135, 15.013], [1.887, 11.045, 13.43], [9.14, 5.014, 13.381], [10.893, 9.215, 10.754], [9.58, 6.613, 11.715], [6.084, 11.868, 7.189], [8.547, 13.253, 0.711], [4.284, 11.872, 10.127], [14.563, 10.411, 10.794], [9.398, 5.409, 4.229]], "Te": [[3.008, 4.176, 13.196], [0.046, 7.374, 0.589], [12.313, 10.955, 11.901], [6.117, 8.056, 8.672], [2.973, 0.689, 0.437], [5.368, 4.371, 1.41], [2.87, 5.54, 5.706], [4.393, 0.314, 12.082], [11.917, 6.264, 0.098], [10.703, 7.415, 3.426], [0.787, 9.028, 12.317], [4.077, 13.343, 6.604], [8.816, 8.957, 12.184], [13.551, 13.831, 4.752], [3.132, 2.603, 8.611], [14.61, 4.862, 12.968], [6.769, 11.836, 9.636], [9.338, 1.123, 5.121], [12.584, 13.254, 0.25], [13.549, 2.764, 4.743], [12.27, 10.415, 5.251], [9.798, 15.198, 1.787], [6.922, 5.983, 4.571], [8.877, 11.129, 2.011], [2.261, 11.112, 0.643], [13.086, 2.109, 0.3], [10.736, 4.577, 6.136], [0.457, 13.091, 13.044], [5.902, 3.237, 5.338], [6.153, 14.068, 0.444], [10.696, 1.981, 8.999], [13.238, 10.292, 2.668], [12.476, 14.748, 11.514], [10.81, 3.312, 12.54], [4.893, 11.887, 3.476], [1.906, 0.383, 4.567], [14.611, 4.831, 8.233], [6.938, 0.348, 8.398], [15.222, 13.953, 0.433], [4.453, 7.823, 14.087], [4.287, 11.515, 12.657], [0.421, 12.428, 9.934], [7.605, 8.937, 4.968], [8.174, 12.552, 5.919], [9.535, 12.743, 13.769], [0.787, 1.102, 11.778], [2.825, 6.586, 9.845], [6.662, 4.876, 12.875], [9.665, 3.706, 2.226], [1.381, 10.157, 5.755], [14.6, 6.75, 4.671], [8.435, 5.409, 9.771], [3.695, 7.813, 2.97], [14.037, 8.959, 8.755], [11.963, 6.916, 10.945], [8.006, 7.446, 0.683], [3.149, 10.063, 8.881], [3.536, 14.152, 9.226], [8.207, 1.021, 12.473], [10.106, 9.809, 8.417], [11.472, 13.25, 7.917], [14.817, 0.574, 8.197], [1.067, 4.06, 2.307]]}}, "run_times": ["melt and quench on a learned NEP in LAMMPS, and an anneal on PET-MAD-S 1.6, 6 runs (100 atoms): 1,129 to 1,347 s each on 4 vCPUs (AMD EPYC).", "r²SCAN+rVV10 relaxation in VASP, 6 runs (100 atoms): 688 to 3,486 s each on 16 vCPUs (AMD EPYC, Intel Xeon).", "r²SCAN response to a field in VASP, 2 runs (100 atoms): 1,478 to 5,307 s each on 16 vCPUs (Intel Xeon).", "r²SCAN+rVV10 force constants in VASP, 2 runs (100 atoms): 516 to 671 s each on 16 vCPUs (Intel Xeon).", "r²SCAN+rVV10 elastic constants in VASP, 6 runs (100 atoms): 893 to 1,357 s each on 16 vCPUs (AMD EPYC, Intel Xeon).", "HSE06 levels in VASP, 4 runs (100 atoms): 194 to 293 s each on 16 vCPUs (AMD EPYC, Intel Xeon).", "r²SCAN optical spectrum in VASP, 4 runs (100 atoms): 605 to 1,374 s each on 16 vCPUs (AMD EPYC).", "r²SCAN response to a field in VASP, with no result, 2 runs: 8,704 to 9,411 s each on 16 vCPUs (AMD EPYC)."]}